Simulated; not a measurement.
{"material": "amorphous Ca₀.₇Si₀.₃O₁.₃ on Ga₂AsP", "family": "amorphous insulators on silicon, germanium and other cubic channels", "design": {"channel": "Ga2AsP", "host": "Ca", "guest": "Si", "share": 0.3, "nitrogen": 0}, "what": "one cell of amorphous Ca₀.₇Si₀.₃O₁.₃", "formula": "Ca35O65Si15", "method": "Quenched from the melt with the learned potential PET-MAD, which also gave the vibrations, and relaxed with its cell in r²SCAN (our DFT code). The gap with vibrations is from one snapshot, so its difference from the gap at rest is noisy. A gap is at Γ. It passes over one filled level for every 20 anions, and up to as many empty ones that are spread over fewer than ten atoms. Our DFT code is version 0.2.0, and VASP is version 6.6.1, in our patched build r10. PET-MAD gives forces in two ways, as the gradient of its energy and by a quicker direct prediction, which needn't agree with it. This cell was quenched with the gradient, and the glasses in the method's own check against measurements with the direct forces. The optical permittivity is from r²SCAN in VASP.", "check_against_measurements": {"summary": "This method failed its check, against internal photoemission from one group on 12 channels and photoemission from seven groups on silicon. Between channels, a change in the insulator's conduction edge over the channel's valence edge was 0.68 eV off (root mean square), where 0.5 was allowed and predicting no change gives 0.70. A change of insulator was 0.69 eV off for electrons, against 0.64, and 0.87 for holes, against 0.92. Without silica, both were about twice as far off as predicting no change. Against internal photoemission, the conduction edges of insulators other than silica lay 0.5 eV too low on silicon, on average, and 0.5 eV too high on germanium. Barriers for holes were 0.7 eV too high on average, and Al₂O₃'s and HfO₂'s on silicon 0.9 to 2.3 eV too high. Nine of the alloy channels weren't compared, SiGe among them. The channel's gap, which the barrier for electrons subtracts, is unchecked, as are the density, the permittivity and the bonds.", "properties": {}}, "caveats": ["By our own rule, a cell is partly crystallised if its cations' strongest Bragg peak is over half a perfect crystal's. Glassy ones have 0.15 to 0.4 of it, and some lie between.", "The hybrid's gaps of these glasses can miss those of real films by about 2 eV either way. Silica's is 9.9 eV against a measured 8.9 (Afanas'ev and Stesmans, 2000)."], "quench_ps": 14.7, "partly_crystallised": false, "density_g_cm3": 2.925, "optical_permittivity_zz": 2.877, "gap_ev": {"r2scan": 3.911, "hse06": 4.898, "dielectric_dependent_pbe0": 6.497, "dielectric_dependent_pbe0_with_vibrations": 6.068}, "cations": {"Ca": {"anions_around": 5.8, "median_bond_angstrom": 2.376}, "Si": {"anions_around": 4.0, "median_bond_angstrom": 1.634}}, "largest_force_left_ev_angstrom": 0.05, "structure_from_learned_potential": {"lattice_angstrom": [[11.795, 0.0, 0.0], [0.0, 11.795, 0.0], [0.0, 0.0, 11.795]], "sites_fractional": [["O", 0.0573, 0.3153, 0.4001], ["Ca", 0.7775, 0.81, 0.9075], ["Si", 0.0226, 0.3763, 0.5235], ["O", 0.1441, 0.642, 0.3373], ["Si", 0.553, 0.8116, 0.0209], ["O", 0.0697, 0.0837, 0.3896], ["Si", 0.6448, 0.9042, 0.3819], ["Ca", 0.42, 0.4571, 0.4851], ["O", 0.4963, 0.6925, 0.0578], ["O", 0.3517, 0.0415, 0.5229], ["O", 0.1008, 0.9685, 0.8336], ["O", 0.7535, 0.8192, 0.3905], ["O", 0.6641, 0.6777, 0.6209], ["O", 0.8076, 0.5275, 0.3641], ["O", 0.8914, 0.6109, 0.1444], ["Ca", 0.1789, 0.9336, 0.3253], ["Si", 0.2135, 0.0459, 0.8249], ["O", 0.5626, 0.1525, 0.1017], ["O", 0.0473, 0.4615, 0.1382], ["Si", 0.9867, 0.9053, 0.1325], ["Ca", 0.1073, 0.3682, 0.9812], ["Ca", 0.7638, 0.5074, 0.5754], ["Ca", 0.1915, 0.1326, 0.1042], ["Si", 0.6724, 0.502, 0.3353], ["Ca", 0.6119, 0.605, 0.7803], ["O", 0.679, 0.4169, 0.7524], ["Ca", 0.6641, 0.2827, 0.0009], ["Ca", 0.529, 0.1016, 0.5305], ["Ca", 0.9656, 0.6366, 0.393], ["Si", 0.3628, 0.4853, 0.7455], ["O", 0.3747, 0.8211, 0.6068], ["O", 0.2907, 0.0602, 0.938], ["O", 0.2585, 0.3078, 0.0854], ["O", 0.9113, 0.5801, 0.7006], ["O", 0.2804, 0.4363, 0.847], ["Ca", 0.0239, 0.9484, 0.6357], ["O", 0.1793, 0.1773, 0.7852], ["O", 0.2939, 0.0623, 0.2437], ["O", 0.9688, 0.1455, 0.7188], ["Ca", 0.1975, 0.4214, 0.253], ["O", 0.0177, 0.2167, 0.2172], ["Ca", 0.6422, 0.5456, 0.0607], ["O", 0.4814, 0.9225, 0.0641], ["O", 0.1154, 0.9498, 0.128], ["Ca", 0.8579, 0.4138, 0.1876], ["O", 0.1021, 0.6977, 0.7095], ["O", 0.783, 0.4185, 0.0219], ["O", 0.5329, 0.8488, 0.3264], ["Ca", 0.687, 0.2071, 0.3036], ["Ca", 0.2299, 0.6738, 0.5222], ["Ca", 0.9253, 0.0435, 0.8846], ["Ca", 0.3039, 0.1772, 0.3939], ["O", 0.9564, 0.8394, 0.2495], ["O", 0.0255, 0.3481, 0.8129], ["O", 0.1816, 0.8951, 0.5314], ["Ca", 0.7737, 0.7338, 0.2195], ["O", 0.6883, 0.0109, 0.3041], ["Ca", 0.1078, 0.5034, 0.7206], ["Ca", 0.4774, 0.0275, 0.2321], ["O", 0.608, 0.4813, 0.4536], ["O", 0.4241, 0.5966, 0.7984], ["Si", 0.5846, 0.3181, 0.7305], ["Si", 0.2028, 0.6754, 0.2183], ["O", 0.5588, 0.83, 0.8819], ["O", 0.6632, 0.3896, 0.2522], ["Ca", 0.4622, 0.3191, 0.203], ["Ca", 0.5465, 0.0462, 0.9142], ["O", 0.2896, 0.5162, 0.6348], ["O", 0.461, 0.3907, 0.702], ["O", 0.6274, 0.6064, 0.2556], ["O", 0.3391, 0.3552, 0.3488], ["O", 0.9091, 0.0266, 0.1542], ["Si", 0.2996, 0.9354, 0.5905], ["O", 0.614, 0.9343, 0.5136], ["Ca", 0.3842, 0.296, 0.9388], ["O", 0.0622, 0.5059, 0.5186], ["Ca", 0.3837, 0.7877, 0.7962], ["O", 0.8931, 0.3552, 0.5572], ["O", 0.104, 0.6857, 0.1183], ["Si", 0.0008, 0.1955, 0.356], ["O", 0.0015, 0.1763, 0.0079], ["O", 0.2691, 0.7556, 0.9353], ["O", 0.2913, 0.9807, 0.7269], ["Si", 0.9665, 0.7036, 0.6775], ["O", 0.9498, 0.7476, 0.547], ["Ca", 0.8821, 0.9772, 0.374], ["O", 0.8051, 0.2115, 0.1367], ["O", 0.6796, 0.8247, 0.0786], ["Ca", 0.7711, 0.8336, 0.5914], ["O", 0.3921, 0.6337, 0.4331], ["Ca", 0.851, 0.4942, 0.8683], ["O", 0.8678, 0.1827, 0.3843], ["O", 0.5049, 0.1734, 0.3599], ["O", 0.7378, 0.0261, 0.9196], ["O", 0.2903, 0.5768, 0.1771], ["O", 0.1039, 0.3046, 0.6153], ["Ca", 0.7141, 0.0186, 0.106], ["Ca", 0.8231, 0.1791, 0.5922], ["Ca", 0.4477, 0.6867, 0.2576], ["Ca", 0.3539, 0.5801, 0.9921], ["O", 0.5507, 0.2367, 0.8393], ["Ca", 0.0846, 0.7686, 0.8985], ["O", 0.7296, 0.6328, 0.9132], ["O", 0.022, 0.5722, 0.9476], ["Si", 0.0111, 0.5851, 0.085], ["O", 0.9402, 0.8609, 0.0116], ["O", 0.6249, 0.2365, 0.6264], ["Si", 0.9301, 0.1619, 0.1227], ["Si", 0.064, 0.2424, 0.7351], ["Ca", 0.2898, 0.889, 0.062], ["O", 0.2745, 0.7918, 0.2295], ["O", 0.8631, 0.9975, 0.5587], ["Ca", 0.5215, 0.7399, 0.5129], ["O", 0.9107, 0.8083, 0.7542], ["O", 0.4997, 0.4142, 0.031]]}, "structure_after_r2scan": {"lattice_angstrom": [[11.776, 0.038, 0.224], [0.038, 11.679, -0.06], [0.224, -0.06, 11.827]], "sites_fractional": [["O", 0.0577, 0.3177, 0.3991], ["Ca", 0.7826, 0.8105, 0.9106], ["Si", 0.0281, 0.3797, 0.525], ["O", 0.1383, 0.6413, 0.3325], ["Si", 0.553, 0.8111, 0.0211], ["O", 0.0649, 0.0847, 0.3925], ["Si", 0.6407, 0.9028, 0.3869], ["Ca", 0.4143, 0.4519, 0.4796], ["O", 0.4971, 0.69, 0.0562], ["O", 0.3507, 0.0352, 0.5146], ["O", 0.1039, 0.9678, 0.8324], ["O", 0.7503, 0.8165, 0.3936], ["O", 0.6646, 0.6785, 0.6263], ["O", 0.8056, 0.5286, 0.3657], ["O", 0.8913, 0.612, 0.1438], ["Ca", 0.1787, 0.9341, 0.3272], ["Si", 0.2168, 0.045, 0.8208], ["O", 0.5626, 0.1515, 0.1051], ["O", 0.0476, 0.4606, 0.132], ["Si", 0.9878, 0.9032, 0.1356], ["Ca", 0.1132, 0.3652, 0.9758], ["Ca", 0.7634, 0.5089, 0.5776], ["Ca", 0.1925, 0.1326, 0.1054], ["Si", 0.6703, 0.508, 0.3391], ["Ca", 0.6159, 0.611, 0.7896], ["O", 0.6772, 0.4177, 0.7541], ["Ca", 0.6683, 0.2779, 0.9979], ["Ca", 0.5235, 0.1044, 0.5343], ["Ca", 0.958, 0.6494, 0.3866], ["Si", 0.3645, 0.4828, 0.7456], ["O", 0.3756, 0.8125, 0.5999], ["O", 0.2923, 0.0603, 0.9323], ["O", 0.2609, 0.307, 0.0833], ["O", 0.9083, 0.5839, 0.7024], ["O", 0.2798, 0.4382, 0.8501], ["Ca", 0.0215, 0.9508, 0.6319], ["O", 0.1821, 0.1769, 0.7806], ["O", 0.2925, 0.0654, 0.2449], ["O", 0.9723, 0.1442, 0.7169], ["Ca", 0.1929, 0.4225, 0.2516], ["O", 0.0175, 0.2167, 0.2188], ["Ca", 0.6421, 0.5423, 0.0646], ["O", 0.4781, 0.9222, 0.0656], ["O", 0.116, 0.9491, 0.1299], ["Ca", 0.8571, 0.4143, 0.187], ["O", 0.0999, 0.7004, 0.7059], ["O", 0.7844, 0.4156, 0.0224], ["O", 0.5314, 0.8464, 0.3304], ["Ca", 0.683, 0.2103, 0.3095], ["Ca", 0.2229, 0.6695, 0.5187], ["Ca", 0.9291, 0.0445, 0.8848], ["Ca", 0.2963, 0.1785, 0.3982], ["O", 0.9551, 0.8367, 0.2524], ["O", 0.0271, 0.3481, 0.8114], ["O", 0.1824, 0.8903, 0.53], ["Ca", 0.7705, 0.7388, 0.2161], ["O", 0.6856, 0.0103, 0.3087], ["Ca", 0.1092, 0.5067, 0.7235], ["Ca", 0.4757, 0.0251, 0.2379], ["O", 0.6023, 0.4973, 0.4595], ["O", 0.4278, 0.5945, 0.7951], ["Si", 0.5866, 0.3162, 0.7309], ["Si", 0.2008, 0.675, 0.2142], ["O", 0.5633, 0.8285, 0.8821], ["O", 0.6602, 0.393, 0.2585], ["Ca", 0.4569, 0.3136, 0.1981], ["Ca", 0.5498, 0.045, 0.9186], ["O", 0.293, 0.5127, 0.6367], ["O", 0.4593, 0.3806, 0.7062], ["O", 0.6275, 0.6116, 0.2584], ["O", 0.3317, 0.3543, 0.3449], ["O", 0.9093, 0.0256, 0.1592], ["Si", 0.3013, 0.9284, 0.5851], ["O", 0.6084, 0.9345, 0.5184], ["Ca", 0.3881, 0.2962, 0.9351], ["O", 0.0704, 0.5091, 0.5216], ["Ca", 0.3903, 0.789, 0.7891], ["O", 0.8984, 0.3596, 0.5636], ["O", 0.1058, 0.6857, 0.1142], ["Si", 0.9981, 0.198, 0.3577], ["O", 0.0056, 0.1742, 0.0099], ["O", 0.2726, 0.7558, 0.9292], ["O", 0.2962, 0.9778, 0.7214], ["Si", 0.9645, 0.7073, 0.6769], ["O", 0.9486, 0.7509, 0.5476], ["Ca", 0.8773, 0.9789, 0.3757], ["O", 0.806, 0.2121, 0.1409], ["O", 0.6767, 0.8279, 0.079], ["Ca", 0.7657, 0.8374, 0.5943], ["O", 0.3858, 0.627, 0.4261], ["Ca", 0.8544, 0.4919, 0.8685], ["O", 0.864, 0.1876, 0.3875], ["O", 0.5004, 0.1771, 0.365], ["O", 0.7411, 0.0311, 0.9244], ["O", 0.2902, 0.5752, 0.1728], ["O", 0.1092, 0.3024, 0.6108], ["Ca", 0.7153, 0.0215, 0.1099], ["Ca", 0.8245, 0.1823, 0.595], ["Ca", 0.4441, 0.6873, 0.2556], ["Ca", 0.3533, 0.5818, 0.9884], ["O", 0.5566, 0.2312, 0.8384], ["Ca", 0.0884, 0.7701, 0.8943], ["O", 0.7336, 0.6327, 0.9199], ["O", 0.0243, 0.5739, 0.9436], ["Si", 0.0122, 0.5856, 0.0813], ["O", 0.9423, 0.8583, 0.0158], ["O", 0.6294, 0.2376, 0.6231], ["Si", 0.9318, 0.1611, 0.1257], ["Si", 0.0675, 0.2414, 0.7314], ["Ca", 0.2893, 0.8885, 0.0581], ["O", 0.2728, 0.7919, 0.2259], ["O", 0.8604, 0.9994, 0.5593], ["Ca", 0.5258, 0.719, 0.5073], ["O", 0.9094, 0.8155, 0.7544], ["O", 0.5033, 0.4106, 0.0293]]}, "run_times": ["r²SCAN and HSE06 on the channel's crystal in our DFT code (8 atoms): 49 s on 16 vCPUs (AMD EPYC).", "melt and quench of the insulator on the channel with PET-MAD, 10 runs (238 atoms): 510 to 1,295 s each on 16 vCPUs (AMD EPYC, Intel Xeon).", "r²SCAN relaxation of the stack in our DFT code, 10 runs (238 atoms): 265 to 829 s each on 16 vCPUs (AMD EPYC, Intel Xeon).", "melt, quench and vibrations of the glass with PET-MAD, on its energy's gradient, 6 runs (115 atoms): 4,352 to 6,070 s each on 4 vCPUs (AMD EPYC).", "r²SCAN relaxation of the glass in our DFT code, 6 runs (115 atoms): 104 to 885 s each on 16 vCPUs (AMD EPYC, Intel Xeon).", "levels of the glass in our DFT code, once with HSE06 and twice with dielectric-dependent PBE0, 6 runs (115 atoms): 193 to 770 s each on 16 vCPUs (AMD EPYC, Intel Xeon)."]}